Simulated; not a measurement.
{"material": "amorphous P₀.₆Zr₀.₄O₂.₃ on monolayer WS₂", "family": "amorphous insulators on monolayer channels", "design": {"channel": "WS2", "host": "P", "guest": "Zr", "share": 0.4, "nitrogen": 0}, "what": "one cell of amorphous P₀.₆Zr₀.₄O₂.₃", "formula": "Zr12O69P18", "method": "Quenched from the melt with the learned potential PET-MAD, which also gave the vibrations, and relaxed with its cell in r²SCAN (our DFT code). The gap with vibrations is from one snapshot, so its difference from the gap at rest is noisy. A gap is at Γ. It passes over one filled level for every 20 anions, and up to as many empty ones that are spread over fewer than ten atoms. The optical permittivity is from r²SCAN in VASP.", "check_against_measurements": {"summary": "This method failed its check, against 20 barriers for holes by photoemission on MoS₂ and WS₂ of one or more layers. A change of insulator was 1.31 eV off (root mean square), where 0.5 was allowed and predicting no change gives 1.28. The values were 1.0 eV off, and the worst, one each of TiO₂ and ZnO, 2.5 eV. Three changes of channel on silica were 0.95 eV off, against 0.57. Six conduction edges by internal photoemission were from 0.4 eV too low to 1.4 eV too high. These figures are from before hydrogen was tethered to the anions in the melt. The channel's gap, which the barrier for electrons subtracts, is unchecked, as are the density, the permittivity and the bonds.", "properties": {}}, "caveats": ["By our own rule, a cell is partly crystallised if its cations' strongest Bragg peak is over half a perfect crystal's. Glassy ones have 0.15 to 0.4 of it, and some lie between.", "The hybrid's gaps of these glasses can miss those of real films by about 2 eV either way. Silica's is 9.9 eV against a measured 8.9 (Afanas'ev and Stesmans, 2000)."], "quench_ps": 14.1, "partly_crystallised": false, "density_g_cm3": 2.983, "optical_permittivity_zz": 2.678, "gap_ev": {"r2scan": 4.88, "hse06": 6.076, "dielectric_dependent_pbe0": 8.133, "dielectric_dependent_pbe0_with_vibrations": 7.622}, "cations": {"P": {"anions_around": 4.0, "median_bond_angstrom": 1.532}, "Zr": {"anions_around": 5.917, "median_bond_angstrom": 2.099}}, "largest_force_left_ev_angstrom": 0.049, "structure_from_learned_potential": {"lattice_angstrom": [[11.498, 0.0, 0.0], [0.0, 11.498, 0.0], [0.0, 0.0, 11.498]], "sites_fractional": [["O", 0.7098, 0.0928, 0.4192], ["P", 0.2346, 0.9843, 0.7648], ["P", 0.5157, 0.0428, 0.0248], ["O", 0.0758, 0.679, 0.757], ["O", 0.3636, 0.1077, 0.3841], ["O", 0.8326, 0.1402, 0.8558], ["O", 0.4048, 0.2608, 0.8202], ["P", 0.8237, 0.3698, 0.2944], ["O", 0.0935, 0.6482, 0.1223], ["O", 0.1038, 0.3361, 0.5733], ["Zr", 0.6527, 0.9795, 0.5497], ["O", 0.2285, 0.4251, 0.1461], ["O", 0.9004, 0.4596, 0.2308], ["O", 0.7534, 0.6707, 0.1945], ["O", 0.8923, 0.6351, 0.9948], ["P", 0.4744, 0.8482, 0.3298], ["O", 0.3589, 0.9405, 0.7934], ["O", 0.965, 0.5001, 0.6871], ["Zr", 0.0251, 0.845, 0.8113], ["O", 0.1466, 0.5715, 0.5829], ["O", 0.3661, 0.3012, 0.4765], ["P", 0.9004, 0.6408, 0.4598], ["O", 0.1547, 0.7961, 0.9635], ["O", 0.9473, 0.9909, 0.7393], ["Zr", 0.6194, 0.2847, 0.167], ["O", 0.4322, 0.5653, 0.2677], ["O", 0.0489, 0.0075, 0.115], ["O", 0.8097, 0.2606, 0.2097], ["Zr", 0.7037, 0.8283, 0.1495], ["O", 0.9129, 0.0719, 0.3246], ["P", 0.1903, 0.7203, 0.0711], ["O", 0.932, 0.2433, 0.0158], ["O", 0.5465, 0.7918, 0.2374], ["O", 0.2993, 0.6473, 0.0455], ["O", 0.0966, 0.2696, 0.2245], ["O", 0.5361, 0.4254, 0.7814], ["O", 0.1825, 0.4223, 0.3619], ["P", 0.4397, 0.6148, 0.3893], ["O", 0.7724, 0.6927, 0.4638], ["O", 0.9084, 0.832, 0.147], ["O", 0.5724, 0.6332, 0.4313], ["Zr", 0.705, 0.458, 0.7544], ["P", 0.8049, 0.6931, 0.9102], ["O", 0.869, 0.7536, 0.8099], ["O", 0.1686, 0.0052, 0.8841], ["Zr", 0.4386, 0.0991, 0.7562], ["P", 0.1961, 0.3524, 0.2535], ["O", 0.7294, 0.7799, 0.9774], ["Zr", 0.2225, 0.9627, 0.0525], ["O", 0.2039, 0.9595, 0.4026], ["O", 0.5349, 0.9172, 0.4206], ["P", 0.3965, 0.2382, 0.3668], ["O", 0.5171, 0.2513, 0.3207], ["O", 0.6631, 0.583, 0.6234], ["Zr", 0.9572, 0.1637, 0.1779], ["O", 0.8934, 0.5122, 0.4721], ["O", 0.7472, 0.0489, 0.6839], ["O", 0.8274, 0.9341, 0.4831], ["O", 0.2601, 0.1005, 0.7053], ["O", 0.387, 0.0005, 0.0256], ["Zr", 0.9148, 0.6314, 0.1728], ["P", 0.9346, 0.9414, 0.077], ["O", 0.3977, 0.7476, 0.3872], ["Zr", 0.2418, 0.4245, 0.5466], ["O", 0.7109, 0.2445, 0.0098], ["P", 0.6555, 0.6766, 0.535], ["O", 0.7652, 0.3676, 0.6299], ["Zr", 0.3794, 0.4963, 0.093], ["P", 0.4085, 0.3924, 0.8061], ["O", 0.8859, 0.3136, 0.3978], ["P", 0.0412, 0.6038, 0.6559], ["P", 0.8226, 0.2513, 0.9385], ["P", 0.8064, 0.0085, 0.375], ["O", 0.5249, 0.0736, 0.6171], ["O", 0.527, 0.4103, 0.1063], ["O", 0.6969, 0.405, 0.3004], ["O", 0.3717, 0.4506, 0.9215], ["P", 0.8642, 0.0921, 0.7279], ["O", 0.8166, 0.3598, 0.864], ["O", 0.6278, 0.7949, 0.5831], ["Zr", 0.9272, 0.3522, 0.57], ["O", 0.161, 0.8951, 0.7017], ["O", 0.3728, 0.5523, 0.4799], ["O", 0.9643, 0.6902, 0.5714], ["O", 0.9472, 0.9132, 0.9511], ["P", 0.2829, 0.0125, 0.32], ["O", 0.9535, 0.6835, 0.3491], ["O", 0.844, 0.0356, 0.0992], ["O", 0.3131, 0.2777, 0.2639], ["O", 0.7486, 0.9321, 0.282], ["O", 0.2282, 0.8191, 0.1545], ["O", 0.917, 0.1896, 0.6569], ["O", 0.5214, 0.1487, 0.1061], ["O", 0.3844, 0.9289, 0.2705], ["O", 0.5434, 0.0735, 0.8982], ["O", 0.728, 0.5979, 0.8586], ["O", 0.3295, 0.4289, 0.706], ["O", 0.5937, 0.9481, 0.069], ["O", 0.2406, 0.0632, 0.2053]]}, "structure_after_r2scan": {"lattice_angstrom": [[11.516, -0.115, -0.122], [-0.115, 11.666, -0.021], [-0.122, -0.021, 11.424]], "sites_fractional": [["O", 0.7043, 0.0911, 0.4234], ["P", 0.2334, 0.982, 0.7653], ["P", 0.511, 0.0394, 0.0262], ["O", 0.0756, 0.6822, 0.7601], ["O", 0.3685, 0.1081, 0.3918], ["O", 0.8286, 0.1469, 0.8558], ["O", 0.4054, 0.2629, 0.8129], ["P", 0.8251, 0.3732, 0.2932], ["O", 0.0916, 0.6495, 0.1282], ["O", 0.1039, 0.3423, 0.5724], ["Zr", 0.6541, 0.9742, 0.5544], ["O", 0.234, 0.4166, 0.142], ["O", 0.8968, 0.4646, 0.2276], ["O", 0.7499, 0.6733, 0.185], ["O", 0.8952, 0.6488, 0.9909], ["P", 0.4782, 0.8445, 0.3255], ["O", 0.3577, 0.9408, 0.791], ["O", 0.9663, 0.5029, 0.6879], ["Zr", 0.0261, 0.8478, 0.8118], ["O", 0.1485, 0.5737, 0.5871], ["O", 0.3649, 0.3031, 0.4791], ["P", 0.8984, 0.6406, 0.4598], ["O", 0.1545, 0.7931, 0.9683], ["O", 0.9535, 0.0014, 0.7504], ["Zr", 0.618, 0.2816, 0.1704], ["O", 0.4349, 0.5626, 0.2647], ["O", 0.0484, 0.0086, 0.1203], ["O", 0.8087, 0.2638, 0.2094], ["Zr", 0.701, 0.8301, 0.1422], ["O", 0.9032, 0.076, 0.324], ["P", 0.1904, 0.7169, 0.0755], ["O", 0.9284, 0.2471, 0.0189], ["O", 0.5467, 0.79, 0.2311], ["O", 0.2941, 0.6418, 0.0485], ["O", 0.0951, 0.2678, 0.2208], ["O", 0.5405, 0.4253, 0.7809], ["O", 0.1854, 0.42, 0.3574], ["P", 0.4386, 0.6164, 0.3852], ["O", 0.7724, 0.6929, 0.4637], ["O", 0.9041, 0.8374, 0.154], ["O", 0.5699, 0.6387, 0.4315], ["Zr", 0.708, 0.4594, 0.7519], ["P", 0.8058, 0.7003, 0.9041], ["O", 0.8669, 0.7606, 0.8021], ["O", 0.1679, 0.9954, 0.8852], ["Zr", 0.4365, 0.1001, 0.754], ["P", 0.1981, 0.3478, 0.2504], ["O", 0.7293, 0.7845, 0.9691], ["Zr", 0.2188, 0.9578, 0.0602], ["O", 0.2265, 0.944, 0.414], ["O", 0.5428, 0.9022, 0.4234], ["P", 0.3958, 0.2383, 0.371], ["O", 0.5148, 0.2551, 0.3239], ["O", 0.6661, 0.5783, 0.6182], ["Zr", 0.9524, 0.1649, 0.178], ["O", 0.8889, 0.514, 0.4721], ["O", 0.7554, 0.0476, 0.6819], ["O", 0.8203, 0.9298, 0.4732], ["O", 0.2558, 0.0988, 0.7094], ["O", 0.3798, 0.0045, 0.0272], ["Zr", 0.9114, 0.6353, 0.1714], ["P", 0.9345, 0.9416, 0.0797], ["O", 0.3954, 0.7454, 0.3749], ["Zr", 0.2419, 0.4292, 0.543], ["O", 0.7073, 0.2452, 0.0093], ["P", 0.6579, 0.6763, 0.5361], ["O", 0.7666, 0.366, 0.6306], ["Zr", 0.3816, 0.4945, 0.0905], ["P", 0.4121, 0.3929, 0.8023], ["O", 0.8912, 0.3188, 0.3959], ["P", 0.0436, 0.6058, 0.6576], ["P", 0.8184, 0.2551, 0.9402], ["P", 0.7964, 0.0108, 0.3715], ["O", 0.5262, 0.0651, 0.6202], ["O", 0.5213, 0.4002, 0.1083], ["O", 0.6984, 0.4039, 0.3016], ["O", 0.376, 0.4502, 0.9177], ["P", 0.869, 0.0977, 0.7316], ["O", 0.8146, 0.3638, 0.868], ["O", 0.6348, 0.7902, 0.5915], ["Zr", 0.9277, 0.3556, 0.5713], ["O", 0.1573, 0.8954, 0.6983], ["O", 0.3702, 0.5565, 0.4755], ["O", 0.9669, 0.6895, 0.5712], ["O", 0.9512, 0.9052, 0.9563], ["P", 0.2932, 0.0068, 0.3285], ["O", 0.9503, 0.6837, 0.3489], ["O", 0.8445, 0.0347, 0.0914], ["O", 0.3086, 0.2692, 0.2668], ["O", 0.7356, 0.9442, 0.2708], ["O", 0.2341, 0.8148, 0.159], ["O", 0.9205, 0.1952, 0.6614], ["O", 0.5284, 0.137, 0.1154], ["O", 0.3965, 0.9344, 0.2704], ["O", 0.5361, 0.0781, 0.9009], ["O", 0.7307, 0.6017, 0.8541], ["O", 0.334, 0.4315, 0.7013], ["O", 0.5837, 0.9384, 0.0582], ["O", 0.2397, 0.0546, 0.2166]]}, "run_times": ["r²SCAN and HSE06 on the channel in our DFT code, 2 runs (3 to 12 atoms): 22 to 28 s each on 16 vCPUs (AMD EPYC, Intel Xeon).", "melt, quench and vibrations of the glass with PET-MAD, 6 runs (99 atoms): 1,820 to 2,513 s each on 4 vCPUs (AMD EPYC).", "r²SCAN relaxation of the glass in our DFT code, 6 runs (99 atoms): 142 to 941 s each on 16 vCPUs (AMD EPYC, Intel Xeon).", "levels of the glass in our DFT code, once with HSE06 and twice with dielectric-dependent PBE0, 6 runs (99 atoms): 174 to 318 s each on 16 vCPUs (AMD EPYC).", "melt and quench of the film with PET-MAD, 16 runs (134 atoms): 1,453 to 2,413 s each on 4 vCPUs (AMD EPYC, Intel Xeon).", "relaxation of the sheet on the film with PET-MAD and D3, 16 runs (170 atoms): 520 to 1,025 s each on 4 vCPUs (AMD EPYC).", "r²SCAN+rVV10 relaxation of the stack in our DFT code, 16 runs (170 atoms): 60 to 242 s each on 16 vCPUs (AMD EPYC, Intel Xeon)."]}